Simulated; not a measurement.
{"material": "amorphous SiO₂", "defect": "Zn in place of Si", "method": "These results are calculated by density functional theory, in the hybrid HSE06 unless a key names another functional. The film is modelled by 6 periodic cells, with no surface, which were chosen from 12 for a low energy, a wide gap and few dangling bonds. First the learned potential PET-MAD-S 1.6 quenched them from the melt at about 80 K/ps, with springs to keep hot anions from pairing. r²SCAN then aged each by keeping whichever of over 100 local disturbances lowered it, and r²SCAN+rVV10 relaxed it to zero stress. Plain r²SCAN then relaxed its atoms once more. Each site is a random Si atom of a cell. The film only relaxes about the defect, and isn't melted or annealed with it, so an impurity that was there during growth may be bonded otherwise. Our plane-wave PAW DFT code relaxed each charge at fixed volume and spin, first in r²SCAN (500 eV) from distorted starts and from the neighbouring charges' structures, and then in HSE06 (450 eV) from the best of those, at the k-point (¼, ¼, ¼), with Γ too for the band edges. Spin–orbit coupling and zero-point motion are left out. Charged cells have Kumagai and Oba's correction, and vertical levels that of Gake et al., both in our own code, with the film's dielectric constants from perturbation theory in r²SCAN, at Γ in one to three of its cells.", "known_error": "In our tests, mostly on vacancies, H and main-group guests in oxides and nitrides, a site's thermodynamic level in HSE06 moved by 0.05 eV in VASP at the same structures (root mean square), by 0.2 in a cell four times as large, and by 0.2 with 60% more starts, which moved a mean of six sites by 0.1. Most hardly moved, and a few by 1 eV or more. Those starts moved HSE06's vertical levels by 0.4 eV, and formation energies in both HSE06 and r²SCAN by 0.2, apart from two sites in Si₃N₄. Where we compared them, HSE06's gaps of such cells lay from about 1.5 eV under measured ones (SiO₂ and AlN) to about 1 over (Nb₂O₅), so whether a level near an edge is in a real film's gap isn't settled.", "check_against_measurements": "In HSE06, eleven vertical levels in amorphous oxides were 0.9 eV from measured absorption, photoemission and detrapping energies (root mean square), which misses our bar of 0.6, though an absorption also has the attraction that these leave out. The error in a change was 1.2 eV, against 2.1 for predicting none. HSE06's thermodynamic levels in two silicate glasses failed against redox potentials in melts: under 80% of pairs were in order, and changes were worse than predicting none. A melt compensates each charge and these cells don't, and the errors follow the defect's charge, by about 1 eV for each unit.", "warnings": ["Some of these results are doubtful; see the notes after them."], "definitions": "A level is the Fermi level at which two relaxed charges are equal in energy, whatever barrier lies between them. A vertical level keeps the atoms of its first charge, and has no attraction between electron and hole. Each method's edges are its own highest filled and lowest empty levels of the same cell with nothing added. They can be tail states, and they and the film's own traps can lie on the miscoordinated atoms that a fast quench leaves. U is the level at which a charge gains an electron less that at which it loses one. It is given only at sites where every carrier is on or beside the defect, and the spin on the Zn changes in both steps with no bond between anions made or broken, so its mean needn't be the difference of the mean levels. A carrier counts as spread if under about half of it lies in a sphere of 15 atoms' volume. So small a cell can't hold a shallow, hydrogen-like state. A state with no unpaired electron is spin-restricted. Each method has its own state of each charge, which is the lowest that it found, except that one with a spread carrier has to be 0.7 eV lower to count, and one with a carrier trapped elsewhere 0.5 eV. Charges that weren't tried can be lower, as the film itself can trap further carriers. A bond is any contact within 0.45 Å of the covalent radii's sum that no third atom bridges at over 80°. Formation energies have the Fermi level at the method's own valence edge, and exchange atoms with hcp Zn and Si. They leave out what the glass itself gained, where undoing the defect shows a gain. If the Zn held all the change, its formal valence would be the charge plus 4. An atom's spin or share is that in its Voronoi cell.", "charges_tried": ["0", "−1", "−2"], "site": "3 of 6", "place_angstrom": [5.63, 6.13, 5.65], "bonds_of_the_Si_that_was_there_in_r2scan": "O at 1.62, O at 1.62, O at 1.62, O at 1.63 Å", "the_host_cells_atoms_by_number_of_bonds_in_r2scan": {"O": {"2": 72}, "Si": {"4": 36}}, "structure_before_relaxing_made_from_the_r2scan_host": {"lattice_angstrom": [[11.573, 0.278, -0.173], [0.278, 11.647, -0.398], [-0.173, -0.398, 12.012]], "positions_angstrom": {"O1": [11.55, 1.8, 0.83], "O2": [6.22, 11.76, 7.34], "O3": [9.06, 4.94, 7.55], "O4": [9.46, 1.67, 4.5], "O5": [2.82, 9.29, 10.07], "O6": [7.83, 0.16, 9.58], "O7": [5.97, 9.45, 3.18], "O8": [5.04, 8.09, 9.3], "O9": [9.36, 8.62, 0.98], "O10": [10.92, 0.62, 6.37], "O11": [7.13, 5.08, 9.16], "O12": [0.29, 8.32, 0.13], "O13": [6.18, 2.17, 6.28], "O14": [11.46, 4.52, 8.47], "O15": [6.84, 6.25, 6.73], "O16": [9.42, 6.23, 2.07], "O17": [9.95, 2.42, 8.13], "O18": [7.97, 3.73, 5.26], "O19": [4.25, 6.67, 6.3], "O20": [4.4, 7.66, 2.12], "O21": [3.64, 11.32, 11.55], "O22": [7.16, 9.54, 8.37], "O23": [1.06, 10.72, 11.32], "O24": [9.03, 8.34, 3.58], "O25": [0.81, 1.28, 8.5], "O26": [10.84, 4.31, 1.14], "O27": [2.21, 3.88, 9.85], "O28": [11.27, 8.5, 5.04], "O29": [9.69, 3.98, 3.41], "O30": [7.28, 8.12, 10.61], "O31": [9.84, 0.25, 11.17], "O32": [7.1, 7.46, 2.0], "O33": [9.38, 9.54, 9.69], "O34": [6.67, 11.41, 4.75], "O35": [1.03, 6.26, 1.43], "O36": [5.77, 2.05, 1.22], "O37": [2.91, 9.65, 0.79], "O38": [0.55, 5.64, 10.83], "O39": [10.62, 11.47, 8.32], "O40": [3.7, 2.53, 2.79], "O41": [3.81, 9.52, 7.5], "O42": [4.88, 0.26, 3.14], "O43": [10.87, 10.9, 0.81], "O44": [11.3, 9.16, 2.58], "O45": [2.97, 0.24, 9.46], "O46": [2.83, 4.79, 7.46], "O47": [3.2, 2.32, 7.94], "O48": [2.83, 7.27, -0.07], "O49": [8.33, 0.5, 6.56], "O50": [5.54, 6.06, 10.92], "O51": [5.14, 8.74, -0.09], "O52": [2.07, 9.24, 5.57], "O53": [10.55, 3.68, 5.95], "O54": [6.18, 2.53, 3.71], "O55": [4.28, 10.4, 4.9], "O56": [2.76, 7.27, 8.41], "O57": [4.34, 1.89, 10.96], "O58": [8.51, 7.28, 8.47], "O59": [1.81, 7.33, 3.75], "O60": [1.57, 6.69, 6.22], "O61": [5.64, 11.17, 9.85], "O62": [9.91, 10.68, 4.3], "O63": [0.06, 3.0, 11.02], "O64": [4.72, 4.18, 9.17], "O65": [2.75, 4.99, 2.92], "O66": [5.87, 7.0, 4.3], "O67": [11.7, 5.56, 3.37], "O68": [1.82, 3.33, 1.11], "O69": [5.49, 4.56, 5.28], "O70": [2.43, 0.01, 6.89], "O71": [6.23, 3.59, 11.29], "O72": [4.28, 4.17, 0.85], "Si73": [10.28, 3.91, 7.55], "Si74": [9.55, 11.15, 9.48], "Si75": [2.54, 10.13, 11.44], "Si76": [1.23, 6.99, 0.02], "Si77": [10.85, 9.31, 1.02], "Si78": [2.36, 0.97, 8.18], "Si79": [3.82, 8.29, 0.74], "Si80": [5.73, 7.65, 10.69], "Si81": [1.28, 7.89, 5.18], "Si82": [9.57, 0.42, 5.51], "Si83": [10.37, 9.19, 3.91], "Si84": [8.11, 8.6, 9.3], "Si85": [7.85, 5.89, 7.96], "Si86": [3.59, 8.6, 8.82], "Si87": [6.75, 11.07, 8.69], "Si88": [8.7, 7.67, 2.13], "Si89": [5.91, 4.7, 10.13], "Si90": [0.65, 4.19, 10.08], "Si91": [2.87, 6.34, 7.09], "Si92": [5.47, 10.8, 3.89], "Si93": [10.89, 1.11, 7.92], "Si94": [5.82, 7.87, 2.92], "Si95": [3.24, 10.19, 6.12], "Si96": [6.72, 0.65, 6.44], "Si97": [4.03, 0.35, 10.66], "Si98": [0.32, 3.05, 0.6], "Si99": [9.45, 3.27, 4.8], "Si100": [10.43, 5.05, 2.49], "Si101": [5.29, 3.13, 0.09], "Si102": [1.47, 5.98, 2.95], "Si103": [3.26, 3.78, 8.63], "Si104": [3.12, 3.77, 1.92], "Si105": [5.14, 1.8, 2.71], "Si106": [6.44, 3.27, 5.12], "Si107": [11.2, 0.36, 0.21], "Zn108": [5.63, 6.13, 5.65]}}, "gap_in_hse06_ev": 7.48, "gap_in_r2scan_ev": 6.37, "levels": [{"charges": "0/−1", "above_valence_edge_in_hse06_ev": 2.92, "below_conduction_edge_in_hse06_ev": 4.56, "above_valence_edge_in_r2scan_ev": 1.71, "notes_on_hse06": ["Here the spin changes on the atoms beside the Zn, and hardly on the Zn itself."]}, {"charges": "−1/−2", "above_valence_edge_in_hse06_ev": 3.49, "below_conduction_edge_in_hse06_ev": 3.99, "above_valence_edge_in_r2scan_ev": 2.78, "notes_on_hse06": ["Here the spin changes on the atoms beside the Zn, and hardly on the Zn itself."]}], "vertical_levels": [{"from_charge": "0", "to_charge": "−1", "above_valence_edge_in_hse06_ev": 7.89, "below_conduction_edge_in_hse06_ev": -0.41, "notes_on_hse06": ["Here it lies within the conduction band."]}, {"from_charge": "−1", "to_charge": "0", "above_valence_edge_in_hse06_ev": 0.94, "below_conduction_edge_in_hse06_ev": 6.54}, {"from_charge": "−1", "to_charge": "−2", "above_valence_edge_in_hse06_ev": 5.48, "below_conduction_edge_in_hse06_ev": 2.0}, {"from_charge": "−2", "to_charge": "−1", "above_valence_edge_in_hse06_ev": 2.44, "below_conduction_edge_in_hse06_ev": 5.04}], "states_in_hse06": [{"charge": "0", "unpaired_electrons": 0, "carriers": "on or beside the defect", "lowest_of_the_charges_tried_at_fermi_levels": "below 2.92 eV", "formation_energy_in_r2scan_ev": 8.67, "bonds_of_the_added_Zn": "O at 1.76, O at 1.77, O at 2.27 Å", "new_bonds_between_anions": ["O15–O69 at 1.44 Å"], "other_minima": [{"uncorrected_energy_over_this_in_hse06_ev": 1.03, "unpaired_electrons": 2}], "unpaired_electrons_tried_in_either_method": [0, 2], "starts": {"HSE06": 3, "r²SCAN": 16}, "largest_force_ev_per_angstrom": 0.015, "relaxed_positions_of_atoms_that_moved_over_0.15_angstrom": {"O1": [10.96, 1.85, 0.78], "O2": [6.37, 11.51, 7.25], "O3": [8.86, 4.32, 7.87], "O4": [9.43, 1.67, 4.65], "O5": [2.71, 9.53, 10.11], "O6": [7.99, -0.21, 9.4], "O7": [5.85, 9.61, 2.93], "O8": [4.86, 8.12, 9.3], "O9": [9.51, 8.44, 0.81], "O10": [11.14, 0.5, 6.28], "O11": [7.03, 4.87, 9.49], "O12": [0.36, 8.37, -0.07], "O13": [6.81, 1.98, 6.46], "O14": [11.38, 4.41, 8.55], "O15": [6.75, 5.58, 6.84], "O16": [9.12, 6.18, 2.24], "O17": [10.17, 2.08, 8.16], "O18": [8.02, 3.85, 5.1], "O19": [4.0, 6.96, 6.63], "O20": [4.4, 7.7, 1.97], "O21": [3.79, 11.37, 11.54], "O22": [7.16, 9.24, 8.19], "O23": [1.17, 11.07, 11.61], "O24": [9.05, 8.51, 3.4], "O25": [1.01, 0.92, 8.58], "O26": [10.63, 4.48, 1.09], "O27": [2.11, 3.64, 9.96], "O29": [9.94, 3.9, 3.46], "O30": [7.23, 7.97, 10.45], "O31": [9.97, -0.16, 10.96], "O32": [7.11, 7.75, 1.68], "O33": [9.45, 9.14, 9.42], "O34": [6.81, 11.31, 4.69], "O35": [1.15, 6.42, 1.37], "O36": [5.74, 2.36, 1.78], "O39": [10.81, 11.09, 8.14], "O40": [3.4, 2.53, 2.99], "O41": [3.68, 9.62, 7.6], "O42": [4.76, 0.46, 3.49], "O44": [11.42, 9.02, 2.42], "O45": [3.39, 0.49, 9.43], "O46": [2.69, 4.99, 7.79], "O47": [3.11, 2.47, 7.84], "O48": [2.87, 7.4, -0.25], "O49": [8.58, 0.03, 6.52], "O50": [5.34, 6.15, 10.94], "O51": [5.14, 8.9, -0.17], "O54": [5.62, 2.89, 4.34], "O55": [4.45, 10.2, 5.01], "O56": [2.41, 7.48, 8.61], "O57": [4.97, 1.65, 11.22], "O58": [8.37, 6.89, 8.34], "O60": [1.38, 6.78, 6.35], "O61": [5.81, 10.93, 9.8], "O62": [10.19, 10.78, 3.98], "O63": [-0.11, 2.99, 11.09], "O64": [4.6, 4.05, 9.47], "O65": [2.57, 4.95, 2.91], "O66": [6.1, 7.1, 3.95], "O67": [11.56, 5.83, 3.26], "O68": [1.43, 3.12, 1.35], "O69": [5.9, 4.46, 6.5], "O70": [2.7, 0.1, 6.81], "O71": [6.05, 3.82, 11.75], "O72": [3.87, 3.86, 0.8], "Si73": [10.29, 3.62, 7.68], "Si74": [9.71, 10.75, 9.27], "Si75": [2.58, 10.31, 11.52], "Si77": [10.92, 9.23, 0.89], "Si78": [2.57, 0.99, 8.16], "Si82": [9.77, 0.31, 5.44], "Si83": [10.47, 9.22, 3.72], "Si84": [8.1, 8.29, 9.12], "Si85": [7.76, 5.41, 8.19], "Si86": [3.41, 8.7, 8.9], "Si87": [6.86, 10.78, 8.59], "Si89": [5.73, 4.68, 10.42], "Si91": [2.65, 6.51, 7.32], "Si93": [11.12, 0.79, 7.87], "Si94": [5.85, 8.01, 2.68], "Si96": [7.01, 0.38, 6.43], "Si97": [4.35, 0.28, 10.69], "Si98": [-0.01, 3.04, 0.66], "Si101": [5.26, 3.1, 0.42], "Si103": [3.17, 3.81, 8.76], "Si104": [2.8, 3.64, 2.0], "Si105": [4.91, 2.02, 3.16], "Si106": [6.61, 3.27, 5.54], "Zn108": [5.33, 6.76, 5.5]}}, {"charge": "−1", "unpaired_electrons": 1, "carriers": "on or beside the defect", "lowest_of_the_charges_tried_at_fermi_levels": "above 2.92 eV and below 3.49 eV", "formation_energy_in_r2scan_ev": 10.38, "correction_included_in_hse06_ev": 0.41, "bonds_of_the_added_Zn": "O at 1.85, O at 1.86, O at 1.99, O at 2.01 Å", "atoms_with_most_spin": [{"atom": "O15", "spin": 0.51, "from_the_added_atom_angstrom": 2.0, "bonds": "Si at 1.61, Zn at 2.01 Å"}, {"atom": "O69", "spin": 0.45, "from_the_added_atom_angstrom": 2.0, "bonds": "Si at 1.61, Zn at 1.99 Å"}], "other_minima": [{"uncorrected_energy_over_this_in_hse06_ev": 0.33, "unpaired_electrons": 1}, {"uncorrected_energy_over_this_in_hse06_ev": 0.35, "unpaired_electrons": 1}], "unpaired_electrons_tried_in_either_method": [1], "starts": {"HSE06": 3, "r²SCAN": 10}, "largest_force_ev_per_angstrom": 0.049, "relaxed_positions_of_atoms_that_moved_over_0.15_angstrom": {"O1": [11.15, 1.83, 0.9], "O2": [6.31, 11.47, 7.24], "O3": [9.0, 4.55, 7.86], "O5": [2.72, 9.46, 10.06], "O6": [7.93, -0.05, 9.43], "O7": [5.86, 9.52, 2.97], "O9": [9.43, 8.46, 0.81], "O10": [11.05, 0.47, 6.3], "O11": [7.19, 4.93, 9.54], "O12": [0.31, 8.3, -0.05], "O13": [6.67, 1.98, 6.48], "O14": [11.5, 4.34, 8.55], "O15": [6.88, 6.0, 7.05], "O16": [9.18, 6.18, 2.18], "O17": [10.09, 2.15, 8.13], "O19": [3.89, 7.01, 6.35], "O20": [4.35, 7.68, 1.98], "O22": [7.25, 9.3, 8.32], "O23": [1.12, 10.98, 11.47], "O24": [9.0, 8.48, 3.39], "O25": [0.94, 1.04, 8.52], "O26": [10.69, 4.43, 1.1], "O27": [2.24, 3.73, 9.92], "O29": [9.84, 3.91, 3.46], "O31": [9.89, 0.14, 11.02], "O32": [7.05, 7.65, 1.72], "O33": [9.44, 9.36, 9.68], "O35": [1.14, 6.37, 1.4], "O36": [5.72, 2.22, 1.56], "O39": [10.76, 11.2, 8.24], "O40": [3.54, 2.56, 3.0], "O41": [3.69, 9.6, 7.55], "O42": [4.75, 0.34, 3.3], "O43": [10.79, 10.82, 0.7], "O44": [11.35, 9.04, 2.41], "O45": [3.26, 0.38, 9.39], "O46": [2.76, 4.96, 7.66], "O47": [3.16, 2.44, 7.84], "O48": [2.84, 7.37, -0.23], "O49": [8.49, 0.05, 6.5], "O50": [5.37, 6.14, 10.89], "O51": [5.09, 8.88, -0.17], "O54": [5.93, 2.63, 4.1], "O55": [4.32, 10.24, 4.92], "O56": [2.5, 7.4, 8.56], "O57": [4.71, 1.76, 11.08], "O58": [8.62, 7.01, 8.64], "O60": [1.29, 6.78, 6.38], "O61": [5.77, 11.02, 9.81], "O62": [10.11, 10.77, 3.99], "O64": [4.72, 4.1, 9.31], "O65": [2.62, 4.98, 2.99], "O66": [5.97, 7.0, 4.0], "O67": [11.58, 5.75, 3.29], "O68": [1.55, 3.17, 1.41], "O69": [5.58, 4.38, 6.09], "O70": [2.61, 0.08, 6.8], "O71": [6.08, 3.77, 11.63], "O72": [3.95, 3.99, 0.85], "Si73": [10.32, 3.69, 7.66], "Si74": [9.65, 10.95, 9.37], "Si77": [10.86, 9.22, 0.87], "Si78": [2.51, 1.0, 8.12], "Si82": [9.7, 0.31, 5.44], "Si83": [10.4, 9.21, 3.71], "Si84": [8.17, 8.4, 9.31], "Si85": [7.89, 5.61, 8.25], "Si86": [3.45, 8.67, 8.85], "Si87": [6.84, 10.83, 8.61], "Si89": [5.82, 4.71, 10.33], "Si91": [2.68, 6.5, 7.2], "Si93": [11.04, 0.86, 7.87], "Si94": [5.79, 7.91, 2.75], "Si96": [6.91, 0.4, 6.42], "Si97": [4.24, 0.3, 10.64], "Si98": [0.12, 3.03, 0.7], "Si101": [5.22, 3.13, 0.31], "Si104": [2.91, 3.7, 2.06], "Si105": [5.01, 1.91, 3.0], "Si106": [6.53, 3.24, 5.47], "Zn108": [5.47, 6.32, 5.65]}}, {"charge": "−2", "unpaired_electrons": 0, "lowest_of_the_charges_tried_at_fermi_levels": "above 3.49 eV", "formation_energy_in_r2scan_ev": 13.16, "correction_included_in_hse06_ev": 1.64, "bonds_of_the_added_Zn": "O at 1.92, O at 1.93, O at 1.93, O at 1.94 Å", "unpaired_electrons_tried_in_either_method": [0], "starts": {"HSE06": 2, "r²SCAN": 8}, "largest_force_ev_per_angstrom": 0.025, "relaxed_positions_of_atoms_that_moved_over_0.15_angstrom": {"O1": [11.36, 1.79, 0.95], "O2": [6.33, 11.44, 7.25], "O3": [9.14, 4.75, 7.85], "O6": [7.91, 0.05, 9.49], "O7": [5.84, 9.49, 2.89], "O9": [9.39, 8.56, 0.82], "O10": [10.99, 0.49, 6.33], "O11": [7.29, 4.98, 9.5], "O13": [6.26, 1.92, 6.34], "O14": [11.58, 4.29, 8.57], "O15": [6.97, 6.25, 7.15], "O17": [10.05, 2.22, 8.15], "O18": [7.97, 3.62, 5.46], "O19": [3.96, 6.98, 6.29], "O20": [4.36, 7.62, 1.97], "O22": [7.35, 9.36, 8.39], "O23": [1.12, 10.9, 11.38], "O24": [8.98, 8.46, 3.41], "O25": [0.9, 1.07, 8.5], "O27": [2.32, 3.8, 9.93], "O29": [9.64, 4.1, 3.56], "O32": [7.07, 7.58, 1.73], "O33": [9.45, 9.49, 9.84], "O34": [6.7, 11.2, 4.67], "O39": [10.71, 11.27, 8.27], "O40": [3.76, 2.62, 3.01], "O44": [11.32, 9.09, 2.44], "O45": [3.2, 0.31, 9.35], "O46": [2.77, 4.93, 7.6], "O49": [8.41, 0.3, 6.44], "O50": [5.39, 6.13, 10.81], "O52": [1.94, 9.32, 5.57], "O54": [6.31, 2.43, 3.82], "O56": [2.58, 7.36, 8.52], "O57": [4.55, 1.82, 10.97], "O58": [8.8, 7.1, 8.84], "O60": [1.33, 6.78, 6.36], "O61": [5.77, 11.08, 9.8], "O62": [10.03, 10.76, 4.05], "O63": [0.19, 2.94, 11.2], "O66": [5.98, 7.04, 4.06], "O68": [1.69, 3.17, 1.47], "O69": [5.36, 4.29, 5.51], "O70": [2.57, 0.08, 6.77], "O71": [6.11, 3.73, 11.5], "O72": [4.05, 4.05, 0.85], "Si73": [10.34, 3.76, 7.67], "Si83": [10.37, 9.22, 3.75], "Si84": [8.24, 8.47, 9.42], "Si85": [7.97, 5.79, 8.24], "Si87": [6.87, 10.88, 8.64], "Si90": [0.75, 4.07, 10.17], "Si91": [2.75, 6.48, 7.14], "Si93": [10.99, 0.92, 7.89], "Si94": [5.8, 7.86, 2.77], "Si96": [6.79, 0.42, 6.36], "Si97": [4.2, 0.31, 10.6], "Si98": [0.26, 3.02, 0.77], "Si104": [3.05, 3.74, 2.1], "Si105": [5.17, 1.85, 2.87], "Si106": [6.41, 3.18, 5.29]}}], "notes_on_the_results": {"warnings": ["HSE06 often shares a hole between two O in silica, as at five of our six sites of Al there, where spin resonance finds it on one."]}}